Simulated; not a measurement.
{"formula": "Na3MgIn3Cl8", "space_group": "R-3m", "property": "effective masses", "method": {"name": "r²SCAN+rVV10 without spin–orbit coupling or phonons, as the bare bands' conductivity masses, averaged over each edge's carriers at 300 K", "program": "The DFT code and BoltzTraP2 26.3.1", "known_error": "In our tests against HSE06 with spin–orbit coupling, r²SCAN's mean masses were 8% off for the electrons of 12 semiconductors and 13% off for the holes of nine, which were mostly too light."}, "notes": ["A carrier's mass is the harmonic mean over directions.", "The distance to the next band is the least at one k-point, among the states within 0.1 eV of the edge.", "Coordinates of k are in the reciprocal axes of the conventional cell.", "The remaining notes are on the crystal's structure and ground state.", "The gap of a halide in r²SCAN+rVV10 is typically 25 to 35% too narrow, by our tests."], "structure": {"cell": {"a": 7.91, "c": 22.26}, "sites": [["Na", "9d", 0.5, 0, 0.5], ["Mg", "3b", 0, 0, 0.5], ["In", "9e", 0.5, 0, 0], ["Cl", "6c", 0, 0, 0.2359], ["Cl", "18h", 0.1522, 0.8478, 0.5647]], "relaxed_in": "r²SCAN+rVV10", "starting_structure": "a calculated one from the Alexandria database"}, "values": {"electron_mass_mₑ": 0.64, "electron_masses_by_direction_mₑ": {"in the ab plane": 0.58, "along c": 0.79}, "electron_density_of_states_mass_mₑ": 0.63, "effective_density_of_conduction_states_at_300_K_per_cm3": 1.2e+19, "conduction_bottom_at": "Γ", "distance_to_the_next_conduction_band_eV": 0.53, "hole_mass_mₑ": 1.3, "hole_masses_by_direction_mₑ": {"in the ab plane": 4.3, "along c": 0.53}, "hole_density_of_states_mass_mₑ": 2.5, "effective_density_of_valence_states_at_300_K_per_cm3": 1e+20, "valence_top_at": "zone-boundary point k = (0, 0, 1.5)", "distance_to_the_next_valence_band_eV": 0.0}, "ground_state": {"method": "r²SCAN+rVV10", "program": "dft", "energy_above_hull_meV_per_atom": 52, "magnetic_order": "none"}, "run_times": {"this_property": ["r²SCAN+rVV10 single point with band energies, 5 runs (15 atoms, 25 k-points): from 5 s (bands at 24 k-points) to 61 s (bands at 320 k-points) on 16 vCPUs, summing to 2.0 min.", "BoltzTraP2, band interpolation and Boltzmann transport (15 atoms, 4 bands, 394 irreducible k-points): 5 s on 4 vCPUs (AMD EPYC).", "Together these used 33 vCPU-minutes."]}}